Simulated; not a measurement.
{"material": "Pm-3m RuAl(110) on R-3m As(0001)", "family": "joints between two conductors", "design": {"substrate": "As", "film": "RuAl", "fit": 1}, "method": "One abrupt interface between two stoichiometric slabs in vacuum, at 0 K, with the film strained to the substrate. Indices are on the axes of each space group's standard setting. Each crystal was relaxed beforehand in r²SCAN+rVV10 in VASP. The learned potential PET-MAD ranked its faces and endings, and with D3 chose the arrangement, and but for magnetic metals and some other magnets set the film's thinning and inner displacements and each slab's far face, which DFT holds as they are. r²SCAN+rVV10 in our DFT code (PAW, 480 eV, dipole correction) relaxed up to 6 Å on each side of the interface, and the same atoms of each slab alone, for up to three pairs of endings. The values are those of the pair with the highest work of separation less the cost of its two cuts, which is the potential's less what the bare slabs gain in DFT.", "check_against_measurements": {"summary": "The works were compared with published values for 30 pairs. The 6 pairs of solid elements, whose values rest on estimated surface energies, were 0.27 J/m² off (root mean square), but the 24 of a metal on a carbide, nitride or boride, mostly measured as liquid drops and then raised by 28% (the median by which the solid metals' calculated surface energies exceed their liquids' measured surface tensions), were 1.3 J/m² too high on average, and their differences hardly beat predicting none (1.15 against 1.26 J/m²). The work functions of 41 faces, nearly all of elements, were 0.31 eV off, and 0.11 eV too low on average. Works between other compounds, and the distance, are unchecked. About a fifth of the library was added after this comparison: most of its magnets, ordered alloys and semimetals, every crystal of over 24 atoms, and those with Pr, Nd or a noble gas.", "properties": {"work of separation": {"bar": "missed, with an error in a change of 1.18 J/m², against a bar of 0.45 and 1.44 for predicting no change", "least_change_taken_as_resolved": "1.45 J/m²"}, "contact potential": {"bar": "missed, with an error in a change of 0.41 eV, against a bar of 0.30 and 0.82 for predicting no change", "least_change_taken_as_resolved": "0.45 eV"}}}, "warnings": ["Nothing tests how far the two crystals would react in time, or whether this interface could be grown. Other faces, endings or oxygen contents can give very different values."], "caution": "Some of these results are doubtful; see the notes after them.", "substrate": {"formula": "As", "space_group": "R-3m", "lattice_lengths_A": [3.765, 3.765, 10.711], "face": "(0001)", "cells_in_the_ending": 1, "outer_planes_before_relaxing": "As, As at 1.3 Å", "bare_work_function_eV": 4.44}, "film": {"formula": "RuAl", "space_group": "Pm-3m", "lattice_lengths_A": [2.979, 2.979, 2.979], "face": "(110)", "cells_in_the_ending": 1, "outer_planes_before_relaxing": "RuAl, RuAl at 2.1 Å", "on_the_relaxed_bare_face": "each element's outermost atom lies at a depth of 0.0 Å for Ru and 0.0 Å for Al", "note": "The lattice lengths are the unstrained crystal's, and the bare levels the strained film's.", "bare_work_function_eV": 4.84}, "fit": "8 cells of RuAl(110) on 8 of As(0001), with [1-11] along [41-50], in 98.2 Å² and 160 atoms; the film is strained by +1.7% and −3.7% in the plane and +0.9% along its normal", "values": {"work_of_separation_J_per_m2": 2.01, "shortest_distance_across_A": 2.37, "contact_potential_eV": 0.4}, "standard_errors": {}, "definitions": {"work_of_separation_J_per_m2": "The energy to part the interface into two relaxed slabs, with the film still strained.", "shortest_distance_across_A": "The shortest distance between an atom of the substrate and one of the film.", "contact_potential_eV": "The film's work function less the substrate's, on the bare faces that join."}, "search": ["the learned potential PET-MAD, with D3's dispersion, relaxed 32 placings, and has a work of separation of 2.14 J/m² for this one", "As ends, before relaxing and in one cell of its face, in As, As at 1.3 Å", "RuAl ends, before relaxing and in one cell of its face, in RuAl, RuAl at 2.1 Å"], "other_endings": [], "bonding": "shortest distance across 2.37 Å (Ru–As, the film's atom first); contacts within 1.17 times their covalent radii and 0.7 Å of both atoms' shortest: Ru–As 14.3 per nm² at 2.37–2.68 Å, Al–As 6.1 per nm² at 2.54–2.81 Å", "structure": {"cell_A": [[-1.883, 9.783, 0.0], [-9.413, -3.261, 0.0], [0.0, 0.0, 38.4]], "symbols": "As As As As As As As As As As As As As As As As As As As As As As As As As As As As As As As As As As As As As As As As As As As As As As As As As As As As As As As As As As As As As As As As Ru Al Ru Al Ru Al Ru Al Ru Al Ru Al Ru Al Ru Al Ru Al Ru Al Ru Al Ru Al Ru Al Ru Al Ru Al Ru Al Ru Al Ru Al Ru Al Ru Al Ru Al Ru Al Ru Al Ru Al Ru Al Ru Al Ru Al Ru Al Ru Al Ru Al Ru Al Ru Al Ru Al Ru Al Ru Al Ru Al Ru Al Ru Al Ru Al Ru Al Ru Al Ru Al Ru Al Ru Al Ru Al Ru Al Ru Al Ru Al", "substrate_atoms": 64, "positions_from_the_learned_potential_A": [[-3.76, 0.0, 6.79], [-5.64, 1.09, 8.08], [-7.53, 2.17, 10.38], [-3.77, 0.0, 11.66], [-5.65, 1.09, 13.95], [-7.53, 2.18, 15.23], [-3.75, 0.12, 17.38], [-5.77, 0.37, 18.82], [-5.64, 3.26, 6.79], [-7.53, 4.35, 8.08], [-9.41, 5.44, 10.38], [-5.65, 3.26, 11.66], [-7.53, 4.35, 13.95], [-9.41, 5.41, 15.25], [-5.9, 3.11, 18.95], [-8.03, 4.67, 19.03], [-9.41, -3.26, 6.79], [-1.88, 1.09, 8.08], [-3.76, 2.17, 10.38], [-0.0, 0.0, 11.66], [-1.88, 1.09, 13.95], [-3.79, 2.2, 15.24], [-0.12, -0.04, 17.46], [-1.91, 1.16, 18.68], [-1.88, 3.26, 6.79], [-3.76, 4.35, 8.08], [-5.65, 5.44, 10.38], [-1.88, 3.26, 11.66], [-3.77, 4.35, 13.95], [-5.61, 5.45, 15.27], [-1.83, 3.31, 17.4], [-3.24, 4.64, 19.0], [-3.76, 6.52, 6.79], [-5.64, 7.61, 8.08], [-5.65, -1.09, 10.38], [-3.77, 6.52, 11.66], [-5.65, 7.61, 13.95], [-5.64, -1.1, 15.24], [-3.76, 6.49, 17.38], [-5.19, 7.88, 18.76], [-7.53, 6.52, 6.79], [-7.53, -2.17, 8.08], [-9.41, -1.09, 10.38], [-7.53, 6.52, 11.66], [-7.53, -2.17, 13.95], [-9.41, -1.15, 15.29], [-7.63, 7.06, 18.66], [-8.09, -1.8, 18.73], [-7.53, 0.0, 6.79], [-9.41, 1.09, 8.08], [-1.88, 5.44, 10.38], [-7.53, 0.0, 11.66], [-9.41, 1.09, 13.95], [-1.82, 5.46, 15.29], [-7.55, 0.02, 17.1], [-9.24, 0.94, 18.62], [-9.41, 3.26, 6.79], [-1.88, 7.61, 8.08], [-3.76, 8.7, 10.38], [-9.41, 3.26, 11.66], [-1.88, 7.61, 13.95], [-3.77, 8.7, 15.24], [-9.4, 3.13, 17.36], [-1.66, 7.27, 18.99], [-5.91, 5.08, 31.61], [-8.5, 5.49, 31.58], [-7.45, 6.51, 29.49], [-6.98, 4.06, 29.52], [-5.92, 5.08, 27.4], [-8.51, 5.49, 27.39], [-7.45, 6.51, 25.28], [-6.98, 4.06, 25.3], [-5.9, 5.07, 23.21], [-8.51, 5.48, 23.18], [-7.43, 6.47, 21.02], [-6.94, 4.03, 21.24], [-2.85, 2.23, 31.61], [-5.44, 2.64, 31.58], [-4.39, 3.65, 29.49], [-3.92, 1.21, 29.52], [-2.86, 2.23, 27.4], [-5.45, 2.64, 27.39], [-4.38, 3.65, 25.28], [-3.92, 1.21, 25.28], [-2.87, 2.25, 23.18], [-5.44, 2.61, 23.15], [-4.4, 3.69, 20.85], [-3.89, 1.22, 21.16], [-8.03, 3.04, 31.61], [-10.62, 3.45, 31.58], [-9.56, 4.47, 29.49], [-9.09, 2.02, 29.52], [-8.03, 3.04, 27.4], [-10.62, 3.45, 27.39], [-9.56, 4.47, 25.28], [-9.1, 2.02, 25.29], [-8.03, 3.03, 23.18], [-10.61, 3.47, 23.17], [-9.58, 4.49, 20.92], [-9.07, 2.06, 21.14], [-4.97, 0.19, 31.61], [-7.56, 0.6, 31.58], [-6.5, 1.62, 29.49], [-6.03, -0.83, 29.52], [-4.97, 0.19, 27.4], [-7.56, 0.6, 27.39], [-6.51, 1.61, 25.27], [-6.04, -0.83, 25.29], [-4.98, 0.18, 23.16], [-7.57, 0.59, 23.1], [-6.42, 1.59, 20.87], [-6.03, -0.89, 21.13], [-3.79, 7.12, 31.61], [-6.39, 7.53, 31.58], [-5.33, 8.55, 29.49], [-4.86, 6.1, 29.52], [-3.8, 7.12, 27.4], [-6.39, 7.53, 27.39], [-5.33, 8.55, 25.29], [-4.85, 6.1, 25.31], [-3.78, 7.11, 23.21], [-6.39, 7.52, 23.18], [-5.31, 8.5, 21.04], [-4.86, 6.09, 21.19], [-10.15, 1.01, 31.61], [-3.33, 4.67, 31.58], [-2.27, 5.69, 29.49], [-1.8, 3.25, 29.52], [-10.15, 1.0, 27.4], [-3.33, 4.67, 27.39], [-2.26, 5.69, 25.28], [-1.79, 3.25, 25.28], [-10.15, 1.03, 23.15], [-3.32, 4.68, 23.16], [-2.26, 5.73, 20.9], [-1.79, 3.26, 21.15], [-7.09, -1.85, 31.61], [-9.68, -1.44, 31.58], [-8.62, -0.42, 29.49], [-10.04, 6.92, 29.52], [-7.09, -1.85, 27.4], [-9.68, -1.44, 27.39], [-8.62, -0.42, 25.26], [-10.03, 6.92, 25.29], [-7.1, -1.84, 23.16], [-9.68, -1.41, 23.12], [-8.66, -0.41, 20.74], [-10.05, 6.91, 21.18], [-11.09, 5.9, 31.61], [-2.38, -0.22, 31.58], [-1.33, 0.8, 29.49], [-2.74, 8.14, 29.52], [-11.09, 5.9, 27.4], [-2.39, -0.22, 27.39], [-1.33, 0.81, 25.28], [-2.74, 8.14, 25.3], [-11.11, 5.91, 23.19], [-2.39, -0.2, 23.19], [-1.39, 0.84, 20.98], [-2.8, 8.19, 21.2]], "relaxed_positions_A": [[-3.76, 0.0, 6.79], [-5.64, 1.09, 8.08], [-7.53, 2.17, 10.38], [-3.77, 0.0, 11.66], [-5.65, 1.09, 13.95], [-7.55, 2.16, 15.23], [-3.75, 0.12, 17.42], [-5.78, 0.28, 18.9], [-5.64, 3.26, 6.79], [-7.53, 4.35, 8.08], [-9.41, 5.44, 10.38], [-5.65, 3.26, 11.66], [-7.53, 4.35, 13.95], [-9.42, 5.44, 15.22], [-5.91, 3.13, 19.01], [-7.97, 4.76, 19.1], [-9.41, -3.26, 6.79], [-1.88, 1.09, 8.08], [-3.76, 2.17, 10.38], [0.0, 0.0, 11.66], [-1.88, 1.09, 13.95], [-3.77, 2.19, 15.23], [-0.12, -0.06, 17.48], [-1.89, 1.14, 18.7], [-1.88, 3.26, 6.79], [-3.76, 4.35, 8.08], [-5.65, 5.44, 10.38], [-1.88, 3.26, 11.66], [-3.77, 4.35, 13.95], [-5.63, 5.44, 15.26], [-1.84, 3.29, 17.42], [-3.23, 4.65, 19.05], [-3.76, 6.52, 6.79], [-5.64, 7.61, 8.08], [-5.65, -1.09, 10.38], [-3.77, 6.52, 11.66], [-5.65, 7.61, 13.95], [-5.65, -1.09, 15.23], [-3.78, 6.48, 17.42], [-5.17, 7.88, 18.8], [-7.53, 6.52, 6.79], [-7.53, -2.17, 8.08], [-9.41, -1.09, 10.38], [-7.53, 6.52, 11.66], [-7.53, -2.17, 13.95], [-9.42, -1.13, 15.28], [-7.62, 7.17, 18.72], [-8.12, -1.81, 18.72], [-7.53, 0.0, 6.79], [-9.41, 1.09, 8.08], [-1.88, 5.44, 10.38], [-7.53, 0.0, 11.66], [-9.41, 1.09, 13.95], [-1.82, 5.47, 15.3], [-7.56, 0.04, 17.14], [-9.27, 0.96, 18.62], [-9.41, 3.26, 6.79], [-1.88, 7.61, 8.08], [-3.76, 8.7, 10.38], [-9.41, 3.26, 11.66], [-1.88, 7.61, 13.95], [-3.78, 8.71, 15.23], [-9.39, 3.15, 17.4], [-1.6, 7.26, 19.07], [-5.9, 5.1, 31.67], [-8.49, 5.51, 31.65], [-7.43, 6.53, 29.55], [-6.96, 4.08, 29.58], [-5.9, 5.1, 27.46], [-8.49, 5.51, 27.45], [-7.44, 6.53, 25.34], [-6.96, 4.08, 25.35], [-5.88, 5.08, 23.27], [-8.5, 5.5, 23.23], [-7.42, 6.48, 21.07], [-6.92, 4.04, 21.29], [-2.84, 2.25, 31.67], [-5.43, 2.66, 31.65], [-4.37, 3.67, 29.55], [-3.9, 1.23, 29.58], [-2.84, 2.25, 27.46], [-5.43, 2.65, 27.45], [-4.37, 3.66, 25.33], [-3.9, 1.22, 25.33], [-2.85, 2.26, 23.22], [-5.42, 2.63, 23.19], [-4.36, 3.7, 20.9], [-3.86, 1.22, 21.19], [-8.01, 3.06, 31.67], [-10.61, 3.47, 31.65], [-9.55, 4.49, 29.55], [-9.08, 2.04, 29.58], [-8.02, 3.06, 27.46], [-10.61, 3.47, 27.45], [-9.55, 4.48, 25.33], [-9.09, 2.04, 25.34], [-8.01, 3.05, 23.23], [-10.59, 3.49, 23.21], [-9.57, 4.52, 20.96], [-9.02, 2.09, 21.17], [-4.96, 0.21, 31.67], [-7.55, 0.62, 31.65], [-6.49, 1.63, 29.55], [-6.02, -0.81, 29.58], [-4.96, 0.21, 27.46], [-7.55, 0.62, 27.45], [-6.5, 1.63, 25.32], [-6.01, -0.81, 25.34], [-4.96, 0.19, 23.21], [-7.54, 0.62, 23.12], [-6.39, 1.61, 20.89], [-6.02, -0.88, 21.21], [-3.78, 7.14, 31.67], [-6.37, 7.55, 31.65], [-5.31, 8.56, 29.55], [-4.84, 6.12, 29.58], [-3.78, 7.14, 27.46], [-6.37, 7.55, 27.45], [-5.31, 8.56, 25.34], [-4.84, 6.11, 25.36], [-3.77, 7.12, 23.26], [-6.37, 7.53, 23.22], [-5.3, 8.51, 21.08], [-4.85, 6.1, 21.24], [-10.13, 1.02, 31.67], [-3.31, 4.69, 31.65], [-2.25, 5.71, 29.55], [-1.78, 3.27, 29.58], [-10.14, 1.02, 27.46], [-3.31, 4.69, 27.45], [-2.25, 5.71, 25.33], [-1.77, 3.27, 25.33], [-10.12, 1.04, 23.18], [-3.3, 4.69, 23.19], [-2.24, 5.74, 20.94], [-1.77, 3.27, 21.2], [-7.07, -1.83, 31.67], [-9.66, -1.42, 31.65], [-8.61, -0.4, 29.55], [-10.02, 6.93, 29.58], [-7.08, -1.83, 27.46], [-9.67, -1.42, 27.45], [-8.6, -0.4, 25.3], [-10.02, 6.93, 25.35], [-7.1, -1.82, 23.23], [-9.67, -1.39, 23.15], [-8.64, -0.38, 20.75], [-10.03, 6.94, 21.23], [-11.07, 5.92, 31.67], [-2.37, -0.2, 31.65], [-1.31, 0.82, 29.55], [-2.72, 8.16, 29.58], [-11.08, 5.91, 27.46], [-2.37, -0.2, 27.45], [-1.31, 0.83, 25.33], [-2.72, 8.16, 25.35], [-11.09, 5.93, 23.24], [-2.37, -0.19, 23.21], [-1.35, 0.85, 21.01], [-2.79, 8.2, 21.25]], "largest_force_eV_per_A": 0.03}, "notes_on_the_results": {"warnings": ["As has few states at its Fermi level, which its faces, strain or doping can therefore move, and it's calculated without spin–orbit coupling.", "The joined cell has rearranged, moving an atom of As in As by 1.5 Å, and another search could end elsewhere."]}, "run_times": ["structure search with the learned potential PET-MAD and D3 (160 atoms): 222 s on 16 vCPUs (AMD EPYC).", "r²SCAN+rVV10 relaxation of a slab in our DFT code, 3 runs (64 to 160 atoms): 51 to 577 s each on 16 vCPUs (AMD EPYC, Intel Xeon).", "r²SCAN+rVV10 single point of a slab in our DFT code (160 atoms): 507 s on 60 vCPUs (Intel Xeon).", "r²SCAN+rVV10 single point of a slab in our DFT code, 2 runs (64 to 96 atoms): 142 to 241 s each on 16 vCPUs (AMD EPYC)."]}